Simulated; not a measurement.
{"formula": "Ti2CrMnIr2Al2", "space_group": "P-4m2", "property": "relaxed structure and formation energy", "method": {"name": "r²SCAN", "program": "dft", "known_error": "On alloys and other crystals with few anions or none in our tests, it missed measured formation enthalpies by 0.05 eV per atom and volumes by 1.5% on average. Its competing phases and elements may have used one too. Put on one zero, their energies agreed within 0.13 meV per atom in nine of ten, but about one magnetic run in fifty ended in another state."}, "notes": ["A learned potential took the relaxation's first steps, and DFT finished it. No distortion of lower symmetry was looked for, except any that an order of spins or orbitals brings, so the crystal may be unstable against one.", "The values with spin–orbit coupling rest on a further run, with no atom moved and the spins started along c. All the others leave it out.", "The hull is built from a list of measured and predicted phases of these elements, in the same method. Most of those were relaxed by a learned potential and then loosely by DFT, which in a few left the potential's cell as it was.", "In our tests the cohesive energies of 22 transition metals missed by 0.4 eV per atom on average, and a compound carries its elements' errors in proportion.", "A label such as Ir1 counts that element's sites, in the structure's order.", "Our list of phases has no other structure of this formula, so none was compared.", "r²SCAN puts the magnetic metals Cr, Fe and Co too low in energy beside many of their compounds, so one that has been made can seem unstable, most of all where that element is among its competing phases. In our tests, the formation energies of CoSb, Co₂P, Zr₂Co, HfCo₂, FeGe, FeSi and Cr₃Si lay about 0.1 to 0.2 eV per atom above measured ones, but those of Pt's alloys with Cr or Fe (CrPt₃, FePt, FePt₃ and Fe₃Pt) lay about as far below.", "Its gap is called direct or indirect in the zone of the magnetic cell, which is twice as large as the crystal's primitive cell and folds its bands.", "r²SCAN can choose the wrong magnetic order, or give one to a crystal that really has none."], "caution": "Some of these results are doubtful; see the notes after them.", "values": {"formation_energy_eV_per_atom": -0.751, "energy_above_hull_meV_per_atom": 0, "cohesive_energy_eV_per_atom": 5.44, "band_gap_eV": 0.08, "gap_is_direct": false, "least_direct_gap_eV": 0.56, "density_g_per_cm3": 9.61, "volume_Å3_per_atom": 13.85, "magnetic_order": "antiferromagnetic", "kind_of_order_is_decided_in_this_method": true, "net_moment_μB_per_formula_unit": 0.0, "formation_energy_with_spin_orbit_eV_per_atom": -0.746, "band_gap_with_spin_orbit_eV": 0.06, "dimensions_of_bonding": 3, "is_polar": false, "nearest_neighbours_Å": {"Ti–Ir": 2.57, "Ti–Mn": 2.57, "Ir–Al": 2.59, "Mn–Al": 2.59, "Cr–Al": 2.65}, "neighbours": {"Ti": "2 Mn at 2.57 Å, 4 Ir (2 at 2.57 and 2 at 2.67 Å), 2 Cr at 2.67 Å and 5 Al (1 at 2.90 and 4 at 3.02 Å)", "Cr": "4 Al at 2.65 Å, 4 Ti at 2.67 Å and 6 Ir (4 at 3.02 and 2 at 3.04 Å)", "Mn": "4 Ti at 2.57 Å, 4 Al at 2.59 Å and 6 Ir (4 at 3.02 and 2 at 3.04 Å)", "Ir1": "4 Al at 2.65 Å, 4 Ti at 2.67 Å, 4 Cr at 3.02 Å and 2 Mn at 3.04 Å", "Ir2": "4 Ti at 2.57 Å, 4 Al at 2.59 Å, 4 Mn at 3.02 Å and 2 Cr at 3.04 Å", "Al": "2 Mn at 2.59 Å, 4 Ir (2 at 2.59 and 2 at 2.65 Å), 2 Cr at 2.65 Å and 5 Ti (1 at 2.90 and 4 at 3.02 Å)"}, "lowest_mixture_of_other_formulas": [{"formula": "TiMnIrAl", "space_group": "I-4m2", "share_of_atoms": 0.467, "formation_energy_eV_per_atom": -0.745, "structure_is_from": "OQMD"}, {"formula": "Ti13Ir8Al9", "space_group": "R3m", "share_of_atoms": 0.25, "formation_energy_eV_per_atom": -0.921, "structure_is_by_analogy": true}, {"formula": "Cr", "share_of_atoms": 0.125}, {"formula": "Ir2TiAl", "space_group": "I4/mmm", "share_of_atoms": 0.1, "formation_energy_eV_per_atom": -1.078, "structure_is_from": "OQMD"}, {"formula": "MnIr2Al4", "space_group": "R-3m", "share_of_atoms": 0.058, "formation_energy_eV_per_atom": -0.848, "structure_is_from": "Alexandria"}], "energy_above_that_mixture_meV_per_atom": -15}, "structure": {"cell": {"a": 4.266, "c": 6.089}, "sites": [["Ti", "2g", 0, 0.5, 0.2638], ["Cr", "1a", 0, 0, 0], ["Mn", "1c", 0.5, 0.5, 0.5], ["Ir", "1b", 0.5, 0.5, 0], ["Ir", "1d", 0, 0, 0.5], ["Al", "2g", 0, 0.5, 0.7405]], "relaxed_in": "r²SCAN", "before_relaxation": {"source": "a calculated one from the Open Quantum Materials Database", "space_group": "P-4m2", "cell": {"a": 4.273, "c": 6.099}, "sites": [["Ti", "2g", 0, 0.5, 0.2615], ["Cr", "1a", 0, 0, 0], ["Mn", "1c", 0.5, 0.5, 0.5], ["Ir", "1b", 0.5, 0.5, 0], ["Ir", "1d", 0, 0, 0.5], ["Al", "2g", 0, 0.5, 0.7432]]}}, "notes_on_the_results": {"notes": ["The formation energy is relative to ω-Ti (lower in r²SCAN than its usual form), antiferromagnetic bcc Cr, antiferromagnetic δ-Mn (lower in r²SCAN than its usual form), fcc Ir and fcc Al.", "Calculated moments can open a gap as narrow as this crystal's in one that is really a metal, as r²SCAN's do in TaSe₂, though a real gap may also be wider."]}, "run_times": {"relaxation_and_ground_state": ["The learned potential PET-OMat, first guess at the structure, which DFT may not use (8 atoms): 7 s on 4 vCPUs (AMD EPYC).", "r²SCAN single point, 11 runs: from 9 s (8 atoms, 392 k-points, light settings) to 41 s (16 atoms, 200 k-points, spin-polarised, light settings) on 4 vCPUs (AMD EPYC), summing to 4.2 min.", "r²SCAN single point, 7 runs (16 atoms, spin-polarised): from 19 s (250 k-points, light settings) to 25 s (192 k-points, light settings) on 16 vCPUs (AMD EPYC), summing to 2.5 min.", "r²SCAN relaxation, 2 runs (spin-polarised): 15 s (8 atoms, 360 k-points, 4 steps) and 26 s (16 atoms, 105 k-points, 5 steps) on 16 vCPUs (AMD EPYC).", "r²SCAN single point, 3 runs (8 atoms, spin-polarised, light settings): from 29 s (392 k-points) to 46 s (400 k-points) on 4 vCPUs (AMD EPYC), summing to 1.8 min.", "r²SCAN single point with band energies, 2 runs (16 atoms, 180 k-points, spin-polarised): 24 s (bands at 9 k-points) and 49 s (bands at 117 k-points) on 16 vCPUs (AMD EPYC).", "r²SCAN single point with band energies (16 atoms, 54 k-points, bands at 12 k-points, spin-polarised): 39 s on 4 vCPUs (AMD EPYC).", "r²SCAN+SOC single point with band energies (16 atoms, 54 k-points, bands at 12 k-points): 1.9 min on 16 vCPUs (AMD EPYC).", "Together these used 2.1 vCPU-hours."]}}